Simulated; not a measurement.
{"material": "amorphous Al₀.₆Ga₀.₄O₁.₅ on monolayer MoS₂", "family": "amorphous insulators on monolayer channels", "design": {"channel": "MoS2", "host": "Al", "guest": "Ga", "share": 0.4, "nitrogen": 0}, "what": "one periodic stack of amorphous Al₀.₆Ga₀.₄O₁.₅ and monolayer MoS₂, with two interfaces", "formula": "Al32Ga22Mo12H8O85S24", "method": "A stack is periodic, with one perfect trigonal prismatic sheet of 12 formula units between the two faces of a film of the insulator. The film was melted and quenched alone by the learned potential PET-MAD, with every mass set to 25 u, and four hydrogens on each face, which extra anions balance (two H₂O in an oxide). Restraints kept it within 21 Å, the anions apart, and each hydrogen on an anion near its face. That potential, with D3's dispersion, laid the sheet on the film and set the stack's height. Then r²SCAN+rVV10 relaxed its atoms for up to about eight steps at Γ, and r²SCAN at one other k-point lined up the sheet and the film's middle by the potentials at their atoms. The insulator's edges are medians over 6 cells of the glass alone, which PET-MAD quenched and r²SCAN relaxed. They are from PBE0 with 1/ε∞ of exact exchange, in one snapshot of PET-MAD's zero-point and 300 K vibrations. The sheet is cut from the 2H crystal, as r²SCAN+rVV10 relaxes that. Its edges are the free sheet's in HSE06, each moved as spin–orbit coupling moves r²SCAN's. The code is our DFT code, but for the crystal, the spin–orbit shifts and the glass's ε∞, which are VASP's.", "check_against_measurements": {"summary": "This method failed its check, against 20 barriers for holes by photoemission on MoS₂ and WS₂ of one or more layers. A change of insulator was 1.31 eV off (root mean square), where 0.5 was allowed and predicting no change gives 1.28. The values were 1.0 eV off, and the worst, one each of TiO₂ and ZnO, 2.5 eV. Three changes of channel on silica were 0.95 eV off, against 0.57. Six conduction edges by internal photoemission were from 0.4 eV too low to 1.4 eV too high. These figures are from before hydrogen was tethered to the anions in the melt. The channel's gap, which the barrier for electrons subtracts, is unchecked, as are the density, the permittivity and the bonds.", "properties": {}}, "caveats": ["The barriers rest on the dipoles of the film's faces, which the potential and the assumed amount of hydrogen set, and the standard errors leave that out. The potential feels no long-range field, and nothing keeps a film unpolarised. So a stack's barriers are for the film's middle, between faces whose own can differ by 2 eV. An insulator that is grown on a sheet may meet it quite differently, and its screening of the sheet's gap isn't included.", "A stack has a gap if r²SCAN gives it over 0.3 eV at its one k-point. The others are averaged in, and the mean is unsound if they are the majority.", "By our own rule, a cell is partly crystallised if its cations' strongest Bragg peak is over half a perfect crystal's. Glassy ones have 0.15 to 0.4 of it, and some lie between.", "The hybrid's gaps of these glasses can miss those of real films by about 2 eV either way. Silica's is 9.9 eV against a measured 8.9 (Afanas'ev and Stesmans, 2000).", "The quick quench leaves defects in some films, such as molecules of water, or silicon with under four anions."], "against_photoemission": "This very pair wasn't compared. In the check's Al₂O₃ on monolayer MoS₂, the insulator's conduction edge over the channel's valence edge is 0.31 eV above one group's measured value, and the barrier for holes is 0.61 eV below one group's measured value. In the check's Al₂O₃ on multilayer MoS₂, the barrier for holes is within 0.1 eV of the median of 2 series of measurements (whose values span 0.0 eV). In the check's Al₀.₇₁Hf₀.₂₉O₁.₆₅ on multilayer MoS₂, the barrier for holes is 0.25 eV below one group's measured value. This design may miss by another amount.", "this_stack": {"electron_barrier_ev": 1.375, "hole_barrier_ev": 2.622, "r2scan_gap_at_one_k_point_ev": 2.116}, "mean_of_all_stacks": {"electron_barrier_ev": 1.275, "hole_barrier_ev": 2.723, "percent_with_a_gap": 100.0}, "partly_crystallised": false, "strongest_bragg_peak_of_the_cations": 0.27, "closest_pair_across_without_hydrogen": {"atoms": "S–O", "angstrom": 2.92}, "hydrogens_on_no_anion": 0, "oxygens_with_two_or_more_hydrogens": 0, "quench_ps": 13.8, "structure_from_learned_potential": {"lattice_angstrom": [[11.0, 0.0, 0.0], [-5.5, 9.526, 0.0], [0.0, 0.0, 25.805]], "sites_fractional": [["Mo", 0.1636, 0.6635, 0.0546], ["S", 0.8296, 0.3306, 0.994], ["S", 0.8302, 0.3308, 0.1147], ["Mo", 0.3305, 0.9962, 0.0545], ["S", 0.9976, 0.663, 0.994], ["S", 0.9971, 0.6636, 0.1146], ["Mo", 0.1623, 0.1613, 0.054], ["S", 0.8303, 0.8288, 0.9941], ["S", 0.8331, 0.8319, 0.1147], ["Mo", 0.3304, 0.4976, 0.055], ["S", 0.9966, 0.1636, 0.9937], ["S", 0.9961, 0.164, 0.1134], ["Mo", 0.4971, 0.8302, 0.0552], ["S", 0.1642, 0.4977, 0.9944], ["S", 0.1632, 0.4971, 0.1149], ["Mo", 0.4978, 0.3298, 0.0548], ["S", 0.1642, 0.9956, 0.9939], ["S", 0.1635, 0.9961, 0.1145], ["Mo", 0.6652, 0.6638, 0.0555], ["S", 0.3299, 0.3303, 0.9954], ["S", 0.3286, 0.3283, 0.1139], ["Mo", 0.83, 0.9961, 0.054], ["S", 0.4996, 0.6645, 0.9957], ["S", 0.497, 0.6634, 0.1157], ["Mo", 0.6637, 0.164, 0.0545], ["S", 0.331, 0.8296, 0.9945], ["S", 0.3297, 0.8302, 0.1151], ["Mo", 0.8309, 0.4971, 0.0545], ["S", 0.4968, 0.1632, 0.9944], ["S", 0.4968, 0.1633, 0.1149], ["Mo", 0.9976, 0.8293, 0.0541], ["S", 0.664, 0.4976, 0.9946], ["S", 0.6648, 0.4964, 0.1152], ["Mo", 0.9964, 0.3311, 0.0542], ["S", 0.6626, 0.9964, 0.9944], ["S", 0.6649, 0.9983, 0.1148], ["O", 0.0109, 0.9432, 0.2763], ["O", 0.7611, 0.6658, 0.3671], ["Al", 0.733, 0.66, 0.8316], ["O", 0.7761, 0.5109, 0.7141], ["Al", 0.7685, 0.1394, 0.7565], ["O", 0.1677, 0.4639, 0.8059], ["Al", 0.8294, 0.7013, 0.7132], ["Al", 0.9606, 0.8934, 0.5296], ["O", 0.4371, 0.1972, 0.4621], ["O", 0.4516, 0.0788, 0.3713], ["O", 0.2091, 0.6021, 0.2955], ["O", 0.196, 0.8992, 0.4558], ["Al", 0.6623, 0.3693, 0.6724], ["O", 0.882, 0.1052, 0.4987], ["Ga", 0.2032, 0.1395, 0.7874], ["O", 0.8143, 0.0319, 0.6729], ["O", 0.0708, 0.9691, 0.6252], ["Ga", 0.3242, 0.2852, 0.2441], ["Ga", 0.7383, 0.5108, 0.3283], ["Ga", 0.0124, 0.6534, 0.8451], ["O", 0.9126, 0.5258, 0.3457], ["O", 0.1603, 0.3381, 0.4833], ["O", 0.6274, 0.5558, 0.4595], ["O", 0.5115, 0.9518, 0.8056], ["Ga", 0.7003, 0.2449, 0.5599], ["O", 0.7452, 0.5598, 0.2588], ["O", 0.4911, 0.615, 0.3086], ["Ga", 0.0856, 0.7225, 0.4868], ["Al", 0.5866, 0.8341, 0.7993], ["Al", 0.8793, 0.4645, 0.4109], ["Al", 0.2069, 0.2883, 0.6066], ["O", 0.1442, 0.193, 0.2129], ["O", 0.7742, 0.0052, 0.7935], ["O", 0.0609, 0.1183, 0.7385], ["Ga", 0.297, 0.8877, 0.3996], ["O", 0.1309, 0.5886, 0.5038], ["Ga", 0.6028, 0.9143, 0.4423], ["O", 0.8703, 0.0699, 0.2327], ["O", 0.9399, 0.5025, 0.7981], ["O", 0.6325, 0.3702, 0.5414], ["Al", 0.5468, 0.6611, 0.4833], ["Al", 0.457, 0.3375, 0.8214], ["O", 0.4544, 0.9405, 0.4426], ["O", 0.6956, 0.3429, 0.4201], ["O", 0.3884, 0.1561, 0.8042], ["O", 0.7668, 0.9127, 0.3287], ["O", 0.5527, 0.4215, 0.6422], ["Al", 0.9359, 0.0074, 0.6334], ["O", 0.6126, 0.0712, 0.7077], ["Al", 0.3106, 0.4485, 0.5241], ["O", 0.1939, 0.6758, 0.4029], ["Ga", 0.5166, 0.421, 0.5745], ["Al", 0.2048, 0.634, 0.6607], ["O", 0.1819, 0.4465, 0.7101], ["Ga", 0.4192, 0.2026, 0.3371], ["Al", 0.5607, 0.6982, 0.6854], ["O", 0.8524, 0.9268, 0.5733], ["O", 0.9697, 0.3798, 0.4283], ["O", 0.6798, 0.2304, 0.7835], ["O", 0.1894, 0.71, 0.8572], ["O", 0.3634, 0.5782, 0.4738], ["Al", 0.2714, 0.6121, 0.8452], ["Al", 0.0582, 0.4701, 0.7552], ["Al", 0.1662, 0.9977, 0.3079], ["O", 0.0409, 0.7917, 0.5466], ["O", 0.0536, 0.5288, 0.6269], ["O", 0.5174, 0.2695, 0.7171], ["O", 0.238, 0.3521, 0.2903], ["O", 0.1477, 0.6495, 0.7263], ["O", 0.2122, 0.4425, 0.5795], ["O", 0.4115, 0.3684, 0.8815], ["O", 0.6299, 0.7384, 0.8517], ["O", 0.065, 0.0042, 0.8253], ["Al", 0.3189, 0.5022, 0.7607], ["O", 0.4667, 0.4354, 0.2142], ["Ga", 0.4576, 0.8751, 0.709], ["Ga", 0.0617, 0.4743, 0.5631], ["O", 0.6359, 0.4739, 0.8123], ["Ga", 0.1147, 0.6571, 0.3367], ["O", 0.3273, 0.3008, 0.5575], ["Al", 0.0527, 0.1589, 0.4736], ["O", 0.7248, 0.7238, 0.6683], ["O", 0.1085, 0.0591, 0.5078], ["O", 0.8719, 0.6725, 0.8668], ["O", 0.3173, 0.0139, 0.5636], ["O", 0.9153, 0.6149, 0.4474], ["Al", 0.5533, 0.1339, 0.4316], ["Al", 0.7998, 0.6811, 0.4361], ["O", 0.6583, 0.1613, 0.4913], ["O", 0.7163, 0.2732, 0.6349], ["O", 0.5017, 0.5628, 0.5448], ["O", 0.2302, 0.4352, 0.3794], ["O", 0.4008, 0.7207, 0.6635], ["O", 0.0214, 0.1381, 0.407], ["O", 0.466, 0.536, 0.7172], ["Al", 0.3009, 0.5224, 0.3186], ["O", 0.5872, 0.8263, 0.7311], ["O", 0.6165, 0.8442, 0.5061], ["O", 0.1815, 0.8561, 0.3374], ["Ga", 0.8487, 0.2435, 0.4741], ["O", 0.6871, 0.0672, 0.5838], ["O", 0.327, 0.1278, 0.2709], ["Al", 0.1481, 0.2542, 0.3571], ["Ga", 0.2824, 0.0604, 0.5015], ["Al", 0.4926, 0.118, 0.7579], ["O", 0.3433, 0.9469, 0.7313], ["O", 0.0328, 0.2001, 0.6296], ["Ga", 0.186, 0.5092, 0.4408], ["O", 0.0153, 0.372, 0.2249], ["O", 0.5546, 0.3795, 0.3298], ["Al", 0.748, 0.982, 0.5418], ["Al", 0.168, 0.8982, 0.5986], ["O", 0.3632, 0.5947, 0.8969], ["Al", 0.8422, 0.9119, 0.2656], ["Al", 0.4279, 0.3656, 0.6975], ["O", 0.7922, 0.7626, 0.7745], ["O", 0.265, 0.2838, 0.6692], ["Al", 0.1633, 0.8161, 0.7113], ["Al", 0.0291, 0.2372, 0.2517], ["Ga", 0.7557, 0.4217, 0.7791], ["O", 0.3327, 0.3416, 0.7765], ["Al", 0.7235, 0.1125, 0.6496], ["O", 0.7032, 0.7757, 0.2341], ["Ga", 0.6373, 0.7327, 0.3515], ["O", 0.9882, 0.1999, 0.3188], ["O", 0.0084, 0.8106, 0.7225], ["O", 0.2075, 0.8056, 0.6459], ["O", 0.887, 0.3449, 0.5376], ["Al", 0.0757, 0.2581, 0.6973], ["Ga", 0.8601, 0.0783, 0.3667], ["O", 0.8586, 0.8254, 0.4742], ["Ga", 0.5859, 0.5954, 0.2461], ["O", 0.7279, 0.0838, 0.4086], ["O", 0.9302, 0.2832, 0.7329], ["O", 0.2273, 0.1432, 0.3551], ["O", 0.4058, 0.6706, 0.7962], ["Ga", 0.9199, 0.9644, 0.7808], ["Ga", 0.5935, 0.3769, 0.4711], ["O", 0.5854, 0.7521, 0.4157], ["H", 0.726, 0.4804, 0.2371], ["H", 0.1065, 0.0932, 0.2087], ["H", 0.0736, 0.4629, 0.2407], ["H", 0.8113, 0.0614, 0.2038], ["H", 0.3637, 0.5066, 0.8983], ["H", 0.4078, 0.3157, 0.9116], ["H", 0.42, 0.9081, 0.8218], ["H", 0.5437, 0.6869, 0.8734]]}, "structure_after_r2scan": {"lattice_angstrom": [[11.0, 0.0, 0.0], [-5.5, 9.526, 0.0], [0.0, 0.0, 25.805]], "sites_fractional": [["Mo", 0.1693, 0.5985, 0.052], ["S", 0.8363, 0.266, 0.9914], ["S", 0.8353, 0.2644, 0.1127], ["Mo", 0.3353, 0.9321, 0.0524], ["S", 0.0023, 0.5982, 0.9914], ["S", 0.0027, 0.5988, 0.1126], ["Mo", 0.1677, 0.097, 0.0521], ["S", 0.8348, 0.7638, 0.9914], ["S", 0.8368, 0.7665, 0.1128], ["Mo", 0.3359, 0.4325, 0.0526], ["S", 0.0021, 0.0986, 0.9911], ["S", 0.9994, 0.0959, 0.1115], ["Mo", 0.5021, 0.7658, 0.0519], ["S", 0.1694, 0.4317, 0.9917], ["S", 0.1692, 0.4322, 0.1129], ["Mo", 0.5033, 0.2652, 0.0528], ["S", 0.1687, 0.9315, 0.9914], ["S", 0.168, 0.9313, 0.113], ["Mo", 0.6697, 0.5987, 0.0529], ["S", 0.3355, 0.2641, 0.9931], ["S", 0.3351, 0.264, 0.1127], ["Mo", 0.8345, 0.9309, 0.0513], ["S", 0.5042, 0.5986, 0.9925], ["S", 0.5026, 0.6006, 0.1127], ["Mo", 0.6691, 0.0987, 0.0516], ["S", 0.3353, 0.7664, 0.9917], ["S", 0.3355, 0.7652, 0.1128], ["Mo", 0.8358, 0.4318, 0.0523], ["S", 0.5018, 0.0989, 0.9916], ["S", 0.5032, 0.0982, 0.1129], ["Mo", 0.0022, 0.7651, 0.0519], ["S", 0.669, 0.4321, 0.9921], ["S", 0.6699, 0.4319, 0.1135], ["Mo", 0.0025, 0.2654, 0.0522], ["S", 0.6679, 0.9315, 0.9909], ["S", 0.6693, 0.9325, 0.1123], ["O", 0.0097, 0.9635, 0.2771], ["O", 0.7594, 0.6817, 0.367], ["Al", 0.7328, 0.6759, 0.8328], ["O", 0.7745, 0.5263, 0.7155], ["Al", 0.7671, 0.1556, 0.7583], ["O", 0.1676, 0.4801, 0.8066], ["Al", 0.8294, 0.7175, 0.7142], ["Al", 0.9587, 0.9076, 0.5295], ["O", 0.4359, 0.2128, 0.4626], ["O", 0.4493, 0.0956, 0.3718], ["O", 0.2079, 0.6189, 0.2967], ["O", 0.1946, 0.915, 0.4565], ["Al", 0.6617, 0.3856, 0.6732], ["O", 0.8796, 0.1208, 0.4989], ["Ga", 0.202, 0.1555, 0.7878], ["O", 0.8128, 0.0456, 0.6725], ["O", 0.0686, 0.9833, 0.6258], ["Ga", 0.321, 0.3004, 0.2439], ["Ga", 0.737, 0.5269, 0.3281], ["Ga", 0.0139, 0.6687, 0.8455], ["O", 0.911, 0.542, 0.3459], ["O", 0.1591, 0.3528, 0.4835], ["O", 0.6265, 0.5712, 0.4596], ["O", 0.5123, 0.9661, 0.8073], ["Ga", 0.6987, 0.2603, 0.5608], ["O", 0.742, 0.5731, 0.2584], ["O", 0.4885, 0.6299, 0.3089], ["Ga", 0.0841, 0.7373, 0.4868], ["Al", 0.5872, 0.8489, 0.8007], ["Al", 0.8778, 0.4797, 0.411], ["Al", 0.2065, 0.3031, 0.6068], ["O", 0.1422, 0.2128, 0.2123], ["O", 0.7742, 0.0212, 0.7946], ["O", 0.0602, 0.1333, 0.7389], ["Ga", 0.2956, 0.9052, 0.4002], ["O", 0.1293, 0.6035, 0.5043], ["Ga", 0.601, 0.9293, 0.4423], ["O", 0.8703, 0.0894, 0.2335], ["O", 0.9395, 0.5174, 0.7987], ["O", 0.6316, 0.3856, 0.5419], ["Al", 0.5457, 0.6766, 0.4833], ["Al", 0.4551, 0.3536, 0.8225], ["O", 0.4533, 0.9564, 0.4427], ["O", 0.6943, 0.358, 0.4207], ["O", 0.3869, 0.1723, 0.8048], ["O", 0.7651, 0.9298, 0.3293], ["O", 0.5521, 0.4375, 0.643], ["Al", 0.9346, 0.0227, 0.6332], ["O", 0.613, 0.0869, 0.709], ["Al", 0.3101, 0.4634, 0.5239], ["O", 0.1911, 0.6919, 0.4038], ["Ga", 0.5164, 0.4371, 0.5752], ["Al", 0.206, 0.6522, 0.6613], ["O", 0.1803, 0.4604, 0.711], ["Ga", 0.4175, 0.2195, 0.3373], ["Al", 0.5608, 0.7145, 0.6866], ["O", 0.8513, 0.942, 0.5731], ["O", 0.9676, 0.3951, 0.4289], ["O", 0.6781, 0.2462, 0.7846], ["O", 0.1904, 0.7263, 0.8573], ["O", 0.3623, 0.5938, 0.4739], ["Al", 0.2725, 0.6278, 0.8461], ["Al", 0.0575, 0.485, 0.7559], ["Al", 0.1648, 0.0147, 0.3083], ["O", 0.0385, 0.8057, 0.547], ["O", 0.0548, 0.5452, 0.6277], ["O", 0.5164, 0.2849, 0.7175], ["O", 0.2333, 0.3668, 0.2904], ["O", 0.149, 0.6657, 0.7273], ["O", 0.2117, 0.457, 0.5795], ["O", 0.406, 0.3858, 0.8815], ["O", 0.6315, 0.7557, 0.8531], ["O", 0.0648, 0.0209, 0.8261], ["Al", 0.3176, 0.517, 0.7613], ["O", 0.4637, 0.4507, 0.2144], ["Ga", 0.4583, 0.8908, 0.7111], ["Ga", 0.0616, 0.4899, 0.5639], ["O", 0.6342, 0.4894, 0.8136], ["Ga", 0.1132, 0.6744, 0.3374], ["O", 0.3271, 0.3156, 0.5576], ["Al", 0.0503, 0.1737, 0.474], ["O", 0.7248, 0.7398, 0.6692], ["O", 0.1063, 0.0741, 0.5083], ["O", 0.8731, 0.6871, 0.8665], ["O", 0.3147, 0.0271, 0.5641], ["O", 0.9133, 0.6299, 0.4475], ["Al", 0.5534, 0.1499, 0.4317], ["Al", 0.7981, 0.6967, 0.436], ["O", 0.657, 0.1776, 0.4921], ["O", 0.7158, 0.2884, 0.6361], ["O", 0.5009, 0.5776, 0.5446], ["O", 0.2282, 0.4507, 0.3798], ["O", 0.4015, 0.738, 0.6646], ["O", 0.0186, 0.1534, 0.4074], ["O", 0.4644, 0.5515, 0.7175], ["Al", 0.2987, 0.5378, 0.319], ["O", 0.5881, 0.842, 0.7325], ["O", 0.6145, 0.8595, 0.5063], ["O", 0.1796, 0.8726, 0.3379], ["Ga", 0.8477, 0.2609, 0.4753], ["O", 0.6864, 0.0825, 0.5844], ["O", 0.3247, 0.1441, 0.2713], ["Al", 0.1453, 0.27, 0.3576], ["Ga", 0.2816, 0.0766, 0.5023], ["Al", 0.4916, 0.1348, 0.7586], ["O", 0.3437, 0.9629, 0.7327], ["O", 0.0324, 0.2153, 0.6298], ["Ga", 0.1847, 0.5248, 0.4414], ["O", 0.0121, 0.3911, 0.2263], ["O", 0.5534, 0.3967, 0.3312], ["Al", 0.7463, 0.9971, 0.542], ["Al", 0.1653, 0.9122, 0.5992], ["O", 0.3645, 0.6133, 0.8985], ["Al", 0.8405, 0.9306, 0.2661], ["Al", 0.4266, 0.3809, 0.6984], ["O", 0.7911, 0.7779, 0.7755], ["O", 0.2646, 0.2994, 0.6694], ["Al", 0.1638, 0.8324, 0.7126], ["Al", 0.03, 0.2582, 0.2528], ["Ga", 0.7548, 0.4375, 0.7806], ["O", 0.3317, 0.3565, 0.7763], ["Al", 0.7218, 0.1271, 0.6503], ["O", 0.7022, 0.791, 0.2357], ["Ga", 0.6358, 0.749, 0.3512], ["O", 0.9856, 0.2183, 0.3197], ["O", 0.0085, 0.8257, 0.7241], ["O", 0.2064, 0.8217, 0.6469], ["O", 0.8861, 0.3606, 0.539], ["Al", 0.0744, 0.2728, 0.6977], ["Ga", 0.8576, 0.0959, 0.3672], ["O", 0.8571, 0.8408, 0.474], ["Ga", 0.5834, 0.6103, 0.2461], ["O", 0.7235, 0.1001, 0.4085], ["O", 0.9286, 0.2978, 0.7339], ["O", 0.2259, 0.1608, 0.3556], ["O", 0.4067, 0.6846, 0.7971], ["Ga", 0.9191, 0.9803, 0.7818], ["Ga", 0.5922, 0.3922, 0.4717], ["O", 0.5838, 0.7674, 0.4157], ["H", 0.7245, 0.4944, 0.2366], ["H", 0.1015, 0.1126, 0.2076], ["H", 0.0737, 0.4835, 0.2404], ["H", 0.8095, 0.0837, 0.2056], ["H", 0.3671, 0.5258, 0.8985], ["H", 0.3797, 0.323, 0.9106], ["H", 0.4225, 0.926, 0.8246], ["H", 0.5468, 0.7056, 0.8756]]}, "definitions": "The barrier for holes is the channel's valence edge less the insulator's, and that for electrons is the insulator's conduction edge less the channel's. By our own rule, the glass's valence edge passes over one filled level for every 20 anions, which in oxides usually puts it 0.2 to 0.7 eV under the highest, and with nitrogen can put it further. Its conduction edge passes over up to as many empty levels that are spread over fewer than ten atoms.", "run_times": ["r²SCAN and HSE06 on the channel in our DFT code, 2 runs (3 to 12 atoms): 8 to 30 s each on 16 vCPUs (AMD EPYC, Intel Xeon).", "melt, quench and vibrations of the glass with PET-MAD, 6 runs (125 atoms): 2,132 to 4,314 s each on 4 vCPUs (AMD EPYC).", "r²SCAN relaxation of the glass in our DFT code, 6 runs (125 atoms): 94 to 353 s each on 16 vCPUs (AMD EPYC, Intel Xeon).", "levels of the glass in our DFT code, once with HSE06 and twice with dielectric-dependent PBE0, 6 runs (125 atoms): 272 to 484 s each on 16 vCPUs (AMD EPYC, Intel Xeon).", "melt and quench of the film with PET-MAD, 16 runs (147 atoms): 997 to 3,388 s each on 4 vCPUs (AMD EPYC, Intel Xeon).", "relaxation of the sheet on the film with PET-MAD and D3, 16 runs (183 atoms): 475 to 765 s each on 4 vCPUs (AMD EPYC).", "r²SCAN+rVV10 relaxation of the stack in our DFT code, 16 runs (183 atoms): 52 to 253 s each on 16 vCPUs (AMD EPYC, Intel Xeon)."]}